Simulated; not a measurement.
{"formula": "CH3O7PrS", "space_group": "P4_3", "property": "orbital make-up of the electronic states", "method": {"name": "r²SCAN+rVV10, with Löwdin's projections of the states", "program": "our DFT code", "known_error": "In our tests on 61 crystals, our DFT code and VASP agreed within 0.05 eV on a centre and 1 point on a share nine times in ten, but another choice of orbitals often changes a share by 10 to 60% of itself, and typically moves a centre by 0.1 eV, or by 0.3 for an early metal's d and 0.7 for a metal's p."}, "notes": ["Our DFT code projects the states on free atoms' orbitals, made orthogonal by Löwdin's method, and our own script averages over energy, so counts and shares are approximate.", "A shell's centre is the mean energy of the middle 80% of its filled states, over all its element's atoms, and its marks are the means around their 10% and 90% points. Its count includes its share of the bonds, so a formally empty shell has one too.", "What a shell has below the lowest energy that is counted, as in the 2s bands of N, O and F, is left out, so its count can be short.", "Energies are from the valence-band top, and states are counted down to −12 eV. A shell may have gaps between its marks, so its centre is a mean and needn't be a level. Weight in a distant band can pull a mark far out, and the centre too.", "The shares of the highest filled and the lowest empty state are means over any states that are degenerate with them. Those within 0.3 eV can differ, since a flatter band nearby can outweigh that state.", "The rest of the states lies in shells that aren't named, such as most elements' outer s, or in no orbital, as between the atoms. Most metals' empty p shells aren't projected on, so their neighbours' counts and shares take in part of that weight.", "The d shell of Pr is wide enough to take in part of the neighbours' states, so its weight in the filled states can be too high.", "The remaining notes are on the crystal's structure and ground state.", "Pr is calculated as trivalent, with its 4f electrons held in the core, so their moment and levels are left out. Its PAW file is pslibrary's, regenerated with an added f projector that was set by agreement with VASP.", "Pr's filled 4f level can really lie above the anions' bands, and narrow the gap greatly.", "The gap in r²SCAN+rVV10 is usually too narrow, unless a real 4f level lies inside it."], "structure": {"cell": {"a": 6.903, "c": 11.646}, "sites": [["Pr", "4a", 0.1092, 0.3533, 0], ["H", "4a", 0.0039, 0.8348, 0.9575], ["H", "4a", 0.1715, 0.5944, 0.7739], ["H", "4a", 0.3728, 0.5363, 0.8206], ["C", "4a", 0.0913, 0.8434, 0.0359], ["S", "4a", 0.2567, 0.384, 0.3106], ["O", "4a", 0.0084, 0.8577, 0.3227], ["O", "4a", 0.1363, 0.3259, 0.2116], ["O", "4a", 0.1352, 0.4662, 0.4015], ["O", "4a", 0.1366, 0.6909, 0.0882], ["O", "4a", 0.2108, 0.6441, 0.6058], ["O", "4a", 0.2392, 0.5618, 0.8445], ["O", "4a", 0.3998, 0.5336, 0.2744]], "relaxed_in": "r²SCAN+rVV10", "starting_structure": "a measured one from the Crystallography Open Database"}, "values": {"filled_shells": {"Pr 5d": {"electrons_per_atom": 1.1, "centre_eV": -3.85, "lower_mark_eV": -7.4, "upper_mark_eV": -1.0}, "H 1s": {"electrons_per_atom": 0.5, "centre_eV": -6.11, "lower_mark_eV": -8.9, "upper_mark_eV": -1.1}, "C 2p": {"electrons_per_atom": 1.9, "centre_eV": -5.87, "lower_mark_eV": -8.8, "upper_mark_eV": -3.7}, "S 3p": {"electrons_per_atom": 1.2, "centre_eV": -6.05, "lower_mark_eV": -6.7, "upper_mark_eV": -4.0}, "O 2p": {"electrons_per_atom": 4.8, "centre_eV": -2.93, "lower_mark_eV": -6.8, "upper_mark_eV": -0.5}}, "shares_within_0.3_eV_of_the_valence_band_top_percent": {"O 2p": 97, "Pr 5d": 1, "the rest": 1}, "shares_within_0.3_eV_of_the_conduction_band_bottom_percent": {"C 2p": 52, "O 2p": 29, "Pr 5d": 13, "the rest": 6}, "shares_of_the_highest_filled_state_percent": {"O 2p": 98, "the rest": 1}, "shares_of_the_lowest_empty_state_percent": {"C 2p": 53, "O 2p": 29, "Pr 5d": 11, "H 1s": 1, "the rest": 6}}, "ground_state": {"method": "r²SCAN+rVV10", "program": "our DFT code", "energy_above_hull_meV_per_atom": 25, "magnetic_order_without_4f_moments": "none"}, "run_times": {"this_property": ["Our DFT code, r²SCAN+rVV10 single point with density of states (52 atoms, 48 k-points, 320-point k-mesh for the density of states): 2.2 min on 16 vCPUs (AMD EPYC)."]}}